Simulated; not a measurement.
{"formula": "LiMnO2", "space_group": "I4_1/amd", "property": "refractive index and optical absorption", "method": {"name": "r²SCAN+U by independent particles, moved to HSE06's gap, without excitons, local fields, phonons or spin–orbit coupling", "program": "dft", "known_error": "We have no test on magnets, and in our tests on 54 other crystals with direct gaps over 1.2 eV, it missed the refractive index measured below the gap by 3% on average."}, "notes": ["In a magnet one shift for all transitions is crude, and those within an ion's own shell, which colour many such crystals, are missing. Its magnetic order, with its orbitals, has less symmetry than the given structure, and so adds to any difference between polarisations. Domains, or warmth, would average that part out.", "The onsets share the error of HSE06's gap. In our tests on 44 magnetic insulators of 3d metals, HSE06 missed the measured gap, mostly an edge of absorption, by 0.7 eV on average, and was usually too wide.", "Coordinates of k are in the reciprocal axes of the conventional cell.", "The remaining notes are on the crystal's structure and ground state.", "A real form can lie above another if it is made at high pressure or temperature. DFT can also misrank two forms, as r²SCAN puts rutile above anatase, and hcp Co above bcc.", "In our tests on oxides, the gap in r²SCAN with a U missed measured ones by 0.5 eV on average, and was about as often too wide as too narrow.", "r²SCAN+U can choose the wrong magnetic order, or give one to a crystal that really has none."], "caution": "Some of these results are doubtful; see the notes after them.", "values": {"refractive_index_at_long_wavelengths": 2.03, "electronic_permittivity": 4.15, "refractive_index_at_589_nm": 2.09, "refractive_index_at_589_nm_by_polarisation": {"across c": 2.2, "along c": 1.88}, "birefringence_at_long_wavelengths": 0.303, "birefringence_at_589_nm": 0.336, "abbe_number": 23, "onset_of_direct_absorption_at_1_per_μm_eV": 3.57, "onset_above_band_gap_eV": 0.15, "onset_of_direct_absorption_at_10_per_μm_eV": 3.87, "direct_absorption_at_589_nm_per_μm": 0, "efficiency_of_an_ideal_solar_cell_0.5_μm_thick_by_direct_absorption_percent": 1.0}, "structure": {"origin_choice": 2, "cell": {"a": 5.656, "c": 9.241}, "sites": [["Li", "8c", 0, 0, 0], ["Mn", "8d", 0, 0, 0.5], ["O", "16h", 0, 0.0187, 0.2494]], "relaxed_in": "r²SCAN+U (U = 1.7 eV on Mn)", "starting_structure": "a measured one from the Crystallography Open Database"}, "ground_state": {"method": "r²SCAN+U", "program": "dft", "energy_above_hull_meV_per_atom": 17, "magnetic_order": "antiferromagnetic"}, "notes_on_the_results": {"notes": ["Every transition is moved up by 1.50 eV, which makes the least direct gap 3.42 eV, as in HSE06. That is also its band gap.", "The transition across r²SCAN+U's least direct gap, at the zone-boundary point k = (0.5, 0.5, 0), is forbidden or nearly so: its Kane energy 2|p|²/m is under 0.01 eV. The first transition at that point whose mean Kane energy is 1 eV or more lies 2.19 eV higher.", "Some polarisation reaches 1 per μm at 3.55 eV, and at 3.66 eV all of them do, a spread of 0.11 eV. By axis, it is first reached at 3.64 eV across c and 3.55 eV along c.", "Up to 10 eV, the mean ε₂, smoothed, has 5 peaks, of which the lowest in energy and the most prominent are 0.96 at 3.9 eV, 5.6 at 5.8 eV, 5.9 at 7.2 eV and 3.1 at 9.9 eV.", "The mean indices, the absorption, its onsets and the efficiency are from n and k averaged over the three principal polarisations, whose permittivities are the eigenvalues of the complex tensor. The electronic permittivity is the mean of those eigenvalues in the static limit, and so needn't be the mean index squared. At 589 nm the three polarisations have indices of 1.88, 2.18 and 2.21. The calculated state has less symmetry than the space group, so the principal polarisations aren't those that the space group singles out, and this spectrum is that of one domain. A figure across c is from ε averaged over that plane.", "The order of its spins splits polarisations that the given structure makes alike, so the spread of the onsets is unsure, and the birefringence may owe something to that order.", "The remaining notes are on the crystal's structure and ground state.", "The crystal lies 17 meV per atom above another structure of this formula, one built by analogy with a form of LiDyO₂, in space group P2_1/c.", "In its magnetic order, a distortion strains the crystal by up to 0.2%, which is averaged out in the structure that is given."]}, "run_times": {"this_property": ["HSE06 single point with band energies (16 atoms, 4×4×4 k-mesh, bands at 2 k-points, spin-polarised): 44 s on 16 vCPUs (AMD EPYC).", "r²SCAN+U single point with independent-particle optics, 2 runs (16 atoms, 245 k-points, spin-polarised): 29 s (1 k-point for the optics, 42 empty bands) and 9.5 min (58 empty bands) on 16 vCPUs (AMD EPYC).", "Together these used 2.9 vCPU-hours."]}}